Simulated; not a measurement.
{"formula": "HfZrTiNi3PdAs4", "space_group": "Pm", "property": "Bader charges", "method": {"name": "r²SCAN, with Bader's analysis of the density", "program": "our DFT code", "known_error": "In our tests on over 100 crystals, our DFT code's and VASP's mean charges of an element differed by 0.01 e in the median, and by about 0.3 e at most, in perchlorates, where our DFT code's match a calculation with all the electrons."}, "notes": ["Sites are numbered by element in the order of the structure's list, and are given only where an element's atoms differ by 0.05 e or more.", "A Bader charge is not an oxidation state: in a salt it's usually smaller, and in an alloy it also counts how the atoms share the space.", "Our own script averages the atoms' charges, and gives any maximum of the density on a bond between two like atoms of a non-metal or metalloid to those atoms.", "Electrons between the atoms, as in an electride, count as an atom's unless the density has a maximum there.", "The values leave out spin–orbit coupling."], "values": {"mean_charges_e": {"Hf": 1.72, "Zr": 1.64, "Ti": 1.42, "Ni": -0.19, "Pd": -0.55, "As": -0.92}, "charges_of_unlike_sites_e": {"Ni1": -0.23, "Ni2": -0.11, "Ni3": -0.23, "As1": -1.17, "As2": -0.9, "As3": -0.82, "As4": -0.79}, "mean_basin_volumes_Å3": {"Hf": 13.3, "Zr": 13.8, "Ti": 10.6, "Ni": 12.9, "Pd": 17.8, "As": 20.5}}, "structure": {"cell": {"a": 6.426, "b": 3.807, "c": 7.204, "beta": 91.31}, "sites": [["Hf", "1a", 0, 0, 0], ["Zr", "1b", 0.4521, 0.5, 0.5198], ["Ti", "1b", 0.941, 0.5, 0.3751], ["Ni", "1a", 0.1117, 0, 0.6338], ["Ni", "1b", 0.3192, 0.5, 0.1404], ["Ni", "1b", 0.8624, 0.5, 0.7436], ["Pd", "1a", 0.6181, 0, 0.2455], ["As", "1a", 0.2195, 0, 0.3216], ["As", "1a", 0.7436, 0, 0.5867], ["As", "1b", 0.2367, 0.5, 0.8215], ["As", "1b", 0.7091, 0.5, 0.0456]], "relaxed_in": "r²SCAN", "starting_structure": "a calculated one from the Open Quantum Materials Database"}, "ground_state": {"method": "r²SCAN", "program": "our DFT code", "energy_above_hull_meV_per_atom": 33, "magnetic_order": "none"}, "run_times": {"this_property": ["Our DFT code, r²SCAN single point with Bader charges (11 atoms, 504 k-points): 56 s on 16 vCPUs (Intel Xeon)."]}}